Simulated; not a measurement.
{"formula": "La3Fe", "space_group": "P-1", "property": "relaxed structure and formation energy", "method": {"name": "r²SCAN", "program": "dft", "known_error": "On alloys and other crystals with few anions or none in our tests, it missed measured formation enthalpies by 0.05 eV per atom and volumes by 1.5% on average. Its competing phases and elements may have used any of our builds. Put on one zero, their energies agreed within 0.13 meV per atom in nine of ten, but about one magnetic run in fifty ended in another state."}, "notes": ["DFT took every step of the relaxation. No distortion of lower symmetry was looked for, except any that an order of spins or orbitals brings, so the crystal may be unstable against one.", "The hull is built from a list of measured and predicted phases of these elements, in the same method. Most of those were relaxed by a learned potential and then loosely by DFT, which in a few left the potential's cell as it was.", "In our tests the cohesive energies of 22 transition metals missed by 0.4 eV per atom on average, and a compound carries its elements' errors in proportion.", "The states at the Fermi level are averaged over about 0.1 eV.", "A label such as La1 counts that element's sites, in the structure's order.", "r²SCAN puts the magnetic metals Cr, Fe and Co too low in energy beside many of their compounds, so one that has been made can seem unstable, most of all where that element is among its competing phases. In our tests, the formation energies of CoSb, Co₂P, Zr₂Co, HfCo₂, FeGe, FeSi and Cr₃Si lay about 0.1 to 0.2 eV per atom above measured ones, but those of Pt's alloys with Cr or Fe (CrPt₃, FePt, FePt₃ and Fe₃Pt) lay about as far below."], "caution": "Some of these results are doubtful; see the notes after them.", "values": {"formation_energy_eV_per_atom": 0.185, "energy_above_hull_meV_per_atom": 185, "cohesive_energy_eV_per_atom": 3.93, "band_gap_eV": 0.0, "states_at_fermi_level_per_eV_per_atom": 0.81, "unenhanced_sommerfeld_coefficient_mJ_per_K2_per_mol_of_atoms": 1.91, "density_g_per_cm3": 6.35, "volume_Å3_per_atom": 30.9, "magnetic_order": "none", "dimensions_of_bonding": 3, "is_polar": false, "nearest_neighbours_Å": {"La–Fe": 2.24}, "neighbours": {"La1": "3 Fe (1 at 2.28, 1 at 3.27 and 1 at 3.35 Å) and 9 La at 3.44 to 4.01 Å", "La2": "2 Fe at 2.24 and 2.93 Å (98° apart) and 10 La at 3.47 to 4.00 Å", "La3": "3 Fe (1 at 3.13, 1 at 3.43 and 1 at 3.48 Å) and 9 La at 3.16 to 4.00 Å", "Fe": "8 La (2 at 2.24 to 2.28 and 6 at 2.93 to 3.48 Å, the nearest two 100° apart)"}, "shortest_distances_of_other_pairs_Å": {"Fe–Fe": 3.92}, "lowest_mixture_of_other_formulas": [{"formula": "La", "share_of_atoms": 0.75}, {"formula": "Fe", "share_of_atoms": 0.25}], "energy_above_that_mixture_meV_per_atom": 185}, "structure": {"cell": {"a": 3.918, "b": 6.751, "c": 9.774, "alpha": 89.93, "beta": 97.12, "gamma": 105.41}, "sites": [["La", "2i", 0.2732, 0.2012, 0.3995], ["La", "2i", 0.0642, 0.7122, 0.2488], ["La", "2i", 0.5793, 0.8019, 0.9397], ["Fe", "2i", 0.1935, 0.0352, 0.7204]], "relaxed_in": "r²SCAN", "before_relaxation": {"source": "a calculated one from the Alexandria database", "space_group": "P-1", "cell": {"a": 3.848, "b": 7.342, "c": 8.937, "alpha": 105.24, "beta": 93.9, "gamma": 91.47}, "sites": [["La", "2i", 0.1861, 0.0684, 0.3525], ["La", "2i", 0.2766, 0.5875, 0.3418], ["La", "2i", 0.2886, 0.7299, 0.9887], ["Fe", "2i", 0.2981, 0.2587, 0.785]]}}, "notes_on_the_results": {"notes": ["The crystal's relaxation moved far from the starting structure.", "Started from a learned potential's guess instead, DFT relaxes the crystal into another form, which isn't clearly lower.", "The formation energy is relative to double hcp La and ferromagnetic bcc Fe.", "Another structure of this formula, one built by analogy with a form of La₃Ni, in space group Pnma, lies 36 meV per atom below the crystal. That structure has a formation energy of 0.149 eV per atom and 30.4 Å³ per atom, and is listed with 16 atoms in its primitive cell. On its own mesh of k-points, that structure's gap is zero in r²SCAN.", "No lower state came from starting with parallel or opposed spins."]}, "run_times": {"relaxation_and_ground_state": ["The learned potential PET-OMat, first guess at the structure, which DFT may not use (8 atoms): 12 s on 4 vCPUs (AMD EPYC).", "r²SCAN single point, 3 runs (8 atoms): from 22 s (144 k-points, light settings) to 55 s (48 k-points, spin-polarised) on 4 vCPUs (Intel Xeon), summing to 1.9 min.", "r²SCAN single point, 75 runs: from 13 s (8 atoms, 160 k-points, light settings) to 3.6 min (8 atoms, 160 k-points, spin-polarised, light settings) on 16 vCPUs, summing to 67 min.", "r²SCAN relaxation, 26 runs: from 22 s (8 atoms, 72 k-points, spin-polarised, 2 steps) to 15 min (8 atoms, 180 k-points, spin-polarised, 27 steps) on 16 vCPUs, summing to 1.8 h.", "r²SCAN single point (8 atoms, 120 k-points, spin-polarised, light settings): 5.0 min on 16 vCPUs (Intel Xeon).", "r²SCAN single point with band energies (8 atoms, 180 k-points, bands at 508 k-points): 37 s on 16 vCPUs (Intel Xeon).", "Together these used 49 vCPU-hours."]}}